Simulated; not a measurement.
{"formula": "SrTiNiP2", "space_group": "I-4m2", "property": "relaxed structure and formation energy", "method": {"name": "r²SCAN", "program": "dft", "known_error": "On compounds other than oxides and halides in our tests, it missed measured formation enthalpies by 0.06 eV per atom and volumes by 1.6% on average. Its competing phases and elements may have used any of our builds. Put on one zero, their energies agreed within 0.13 meV per atom in nine of ten, but about one magnetic run in fifty ended in another state."}, "notes": ["A learned potential took the relaxation's first steps, and DFT finished it. No distortion of lower symmetry was looked for, except any that an order of spins or orbitals brings, so the crystal may be unstable against one.", "The hull is built from a list of measured and predicted phases of these elements, in the same method. Most of those were relaxed by a learned potential and then loosely by DFT, which in a few left the potential's cell as it was.", "In our tests the cohesive energies of 22 transition metals missed by 0.4 eV per atom on average, and a compound carries its elements' errors in proportion.", "Our list of phases has no other structure of this formula, so none was compared."], "caution": "Some of these results are doubtful; see the notes after them.", "structure": {"cell": {"a": 3.887, "c": 12.423}, "sites": [["Sr", "2a", 0, 0, 0], ["Ti", "2c", 0, 0.5, 0.25], ["Ni", "2d", 0, 0.5, 0.75], ["P", "4e", 0, 0, 0.3588]], "relaxed_in": "r²SCAN", "before_relaxation": {"source": "a calculated one from the Alexandria database", "space_group": "I-4m2", "cell": {"a": 3.912, "c": 12.336}, "sites": [["Sr", "2a", 0, 0, 0], ["Ti", "2c", 0, 0.5, 0.25], ["Ni", "2d", 0, 0.5, 0.75], ["P", "4e", 0, 0, 0.3601]]}}, "values": {"formation_energy_eV_per_atom": -1.133, "energy_above_hull_meV_per_atom": 46, "cohesive_energy_eV_per_atom": 4.71, "band_gap_eV": 0.0, "states_at_fermi_level_per_eV_per_atom": 0.1, "unenhanced_sommerfeld_coefficient_mJ_per_K2_per_mol_of_atoms": 0.23, "density_g_per_cm3": 4.53, "volume_Å3_per_atom": 18.77, "magnetic_order": "none", "dimensions_of_bonding": 3, "is_polar": false, "nearest_neighbours_Å": {"Ni–P": 2.37, "Ti–P": 2.37, "Sr–P": 3.26}, "neighbours": {"Sr": "8 P at 3.26 Å [SrP₈ cube]", "Ti": "4 P at 2.37 Å and 4 Ni at 2.75 Å [TiP₄ tetrahedron]", "Ni": "4 P at 2.37 Å and 4 Ti at 2.75 Å [NiP₄ tetrahedron]", "P": "2 Ti at 2.37 Å, 2 Ni at 2.37 Å and 4 Sr at 3.26 Å"}, "shortest_distances_of_other_pairs_Å": {"Sr–Ti": 3.66, "Sr–Ni": 3.66, "Sr–Sr": 3.89, "Ti–Ti": 3.89, "Ni–Ni": 3.89}, "lowest_mixture_of_other_formulas": [{"formula": "TiNiP", "space_group": "Pnma", "share_of_atoms": 0.6, "formation_energy_eV_per_atom": -1.131, "structure_is_from": "the Materials Project"}, {"formula": "SrP", "space_group": "P-62m", "share_of_atoms": 0.4, "formation_energy_eV_per_atom": -1.251, "structure_is_from": "the Materials Project"}], "energy_above_that_mixture_meV_per_atom": 46}, "notes_on_the_results": {"notes": ["The states at the Fermi level are averaged over about 0.1 eV. Its bands overlap so little that this average may be what gives it most of them, so they and the Sommerfeld coefficient are only rough.", "Through its 8 P, Sr shares faces with 4 Sr, edges with 4 Sr, 4 Ti and 4 Ni, and corners with 8 Ti and 8 Ni. Through its 4 P, Ti shares edges with 4 Sr and 4 Ni, and corners with 8 Sr and 4 Ti (Ti–P–Ti 110°). Through its 4 P, Ni shares edges with 4 Sr and 4 Ti, and corners with 8 Sr and 4 Ni (Ni–P–Ni 110°).", "The formation energy is relative to fcc Sr (ferromagnetic in r²SCAN, unlike the real metal; the moments lower that metal by about 8 meV per Sr atom), ω-Ti (lower in r²SCAN than its usual form), ferromagnetic fcc Ni and black P (measured enthalpies usually start from red P or else from white P, which lies higher).", "No lower state came from starting with parallel or opposed spins.", "Any gap is under 0.05 eV, as the valence and conduction bands touch or nearly do. They are at most 0.02 eV apart.", "Its bands, in r²SCAN, touch or overlap only slightly, and that functional can close a real gap."]}, "run_times": {"relaxation_and_ground_state": ["The learned potential PET-OMat, first guess at the structure, which DFT may not use (5 atoms): 8 s on 4 vCPUs (AMD EPYC).", "r²SCAN single point, 10 runs: from 7 s (5 atoms, 400 k-points, light settings) to 30 s (10 atoms, 200 k-points, spin-polarised, light settings) on 4 vCPUs (AMD EPYC), summing to 2.1 min.", "r²SCAN single point (10 atoms, 288 k-points, spin-polarised, light settings): 19 s on 16 vCPUs (AMD EPYC).", "r²SCAN relaxation (5 atoms, 400 k-points, 5 steps): 14 s on 4 vCPUs (AMD EPYC).", "r²SCAN single point with band energies, 2 runs (5 atoms, 512 k-points): 10 s (bands at 11 k-points) and 22 s (bands at 211 k-points) on 4 vCPUs (AMD EPYC).", "r²SCAN single point with band energies (5 atoms, 512 k-points, bands at 718 k-points): 13 s on 16 vCPUs (AMD EPYC).", "Together these used 21 vCPU-minutes."]}}